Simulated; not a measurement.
{"material": "amorphous Ge₂₇Si₅Se₄₇Te₂₁", "nominal_atomic_percent": {"Ge": 27.0, "Se": 47.0, "Si": 5.0, "Te": 21.0}, "how_its_cells_were_made": "A learned potential (a NEP) cooled 6 melts of about 100 atoms (starting temperature 1200 K) at 0.7 K/ps, under 0.3 GPa, and another, PET-MAD, annealed them. VASP, in r²SCAN+rVV10 without spin, then relaxed each glass's atoms and volume at 0 K. The melts were cooled under a load, which was chosen to bring six trial glasses near their measured densities. So fast a quench leaves more disorder than a real glass has, and the composition may really crystallise or unmix.", "cell": "Number 3 of 6. One cell's values scatter about the glass's.", "atoms_in_the_cell": {"Ge": 27, "Se": 47, "Si": 5, "Te": 21}, "structure": {"method": "A learned potential's quench, last relaxed in r²SCAN+rVV10 by our DFT code.", "cubic_cell_side_angstrom": 14.805, "positions_angstrom": {"Ge": [[5.28, 9.9, 2.11], [7.98, 5.14, 9.82], [4.78, 13.09, 3.6], [1.19, 0.06, 9.5], [12.94, 5.83, 2.87], [9.72, 14.51, 13.6], [6.14, 14.05, 12.7], [3.54, 6.93, 10.73], [13.7, 3.87, 13.47], [2.3, 11.84, 1.13], [13.82, 12.1, 8.02], [5.64, 6.03, 7.79], [1.37, 4.49, 3.75], [6.15, 6.77, 0.78], [7.8, 12.06, 8.23], [13.79, 1.98, 2.32], [14.22, 3.41, 9.42], [9.19, 11.68, 11.97], [2.59, 13.88, 12.66], [8.45, 12.11, 2.92], [11.04, 10.11, 9.17], [10.59, 3.27, 0.39], [6.51, 7.08, 12.55], [4.75, 3.63, 4.65], [0.15, 6.57, 11.12], [3.14, 7.24, 5.38], [4.46, 13.04, 9.65]], "Se": [[8.81, 10.26, 10.08], [10.9, 8.24, 7.77], [4.32, 14.68, 14.08], [8.53, 6.07, 11.9], [5.13, 5.57, 13.8], [5.57, 5.76, 5.39], [11.24, 10.2, 4.6], [3.87, 2.23, 6.34], [5.55, 13.67, 5.77], [0.34, 5.79, 2.03], [9.2, 7.38, 4.85], [9.81, 3.64, 10.06], [1.14, 5.01, 9.61], [7.77, 10.32, 6.41], [12.67, 6.97, 10.51], [3.47, 4.07, 2.7], [7.39, 1.14, 7.52], [0.0, 2.34, 0.19], [7.63, 9.86, 2.36], [11.71, 5.03, 14.1], [5.5, 11.24, 8.58], [4.51, 7.66, 2.24], [0.43, 5.64, 13.29], [12.75, 4.48, 7.87], [0.27, 2.45, 4.26], [4.26, 10.89, 0.15], [10.92, 1.01, 7.86], [10.16, 13.76, 11.37], [12.87, 6.71, 5.05], [7.82, 6.84, 8.17], [2.14, 1.04, 11.43], [5.44, 8.47, 11.01], [0.27, 1.7, 8.03], [11.58, 7.47, 1.82], [7.34, 8.4, 14.35], [3.29, 12.0, 11.42], [7.69, 0.89, 13.48], [11.44, 1.23, 14.28], [4.47, 10.77, 4.14], [11.39, 12.13, 8.0], [9.54, 3.85, 6.22], [6.0, 14.69, 10.43], [1.57, 5.4, 5.89], [6.55, 2.25, 3.99], [1.31, 9.76, 1.81], [2.89, 13.94, 8.09], [9.53, 0.56, 4.32]], "Si": [[11.25, 7.98, 4.03], [10.8, 3.31, 8.03], [5.84, 1.11, 5.84], [9.7, 9.26, 6.06], [9.29, 1.54, 6.28]], "Te": [[1.59, 8.65, 11.45], [6.91, 11.63, 13.19], [8.02, 3.28, 0.7], [2.44, 13.85, 2.8], [6.57, 13.69, 1.89], [0.72, 12.75, 14.06], [14.67, 9.61, 7.8], [12.33, 14.56, 5.11], [11.62, 3.43, 2.9], [14.71, 10.39, 3.77], [13.09, 2.31, 11.47], [10.94, 10.58, 13.59], [13.11, 14.3, 2.49], [14.17, 13.23, 10.34], [7.7, 5.4, 2.37], [0.01, 13.53, 6.14], [12.64, 9.45, 11.17], [10.15, 12.63, 0.64], [5.6, 4.1, 9.51], [1.72, 10.17, 5.91], [3.79, 7.85, 7.97]]}}, "density": {"method": "The volume that VASP's r²SCAN+rVV10 gave after the learned potential's quench.", "known_error": "It was about 4% under the measured density in 32 chalcogenide glasses and films.", "g_per_cm3": 4.35}, "thermal_conductivity": {"method": "Calculated by the harmonic theory of Allen and Feldman, in r²SCAN+rVV10 without spin, by our plane-wave PAW DFT code. That relaxed the cell's atoms again at its volume, to 0.003 eV/Å, and found its force constants by perturbation theory, at 300 eV and Γ. They were interpolated to 4×4×4 wavevectors, with the long-ranged forces of the Born charges. A mode's diffusivity sums its couplings to the others by the heat flux, and we gave that sum's delta function a Gaussian's standard deviation of 0.38 meV, which is four spacings of the lower half of the modes. The modes have Bose–Einstein statistics, and the structure is frozen at every temperature. Anharmonicity, the long free paths of sound waves, any electrons' heat and a film's interfaces are left out.", "known_error": "It usually reads low, and it failed its check on changes. For about 35 chalcogenide glasses and films at room temperature, it gave a median of about 0.75 of the measured value, and 0.6 to 1.15 for eight in ten. Most bulk selenides read about 0.7, as did Ge₂Sb₂Te₅, the best-measured film, while one laboratory's films and two Te-rich glasses mostly read high. It followed the changes among bulk Ge–Ga–Se glasses, but among like tellurides it did worse than assuming none. Other temperatures are unchecked, and many such glasses soften or crystallise below 600 K.", "at_300_k_w_per_m_k": 0.138, "along_x_y_and_z_at_300_k_w_per_m_k": [0.148, 0.126, 0.138], "by_temperature_w_per_m_k": {"100 K": 0.125, "150 K": 0.132, "200 K": 0.135, "250 K": 0.137, "300 K": 0.138, "400 K": 0.139, "500 K": 0.139, "600 K": 0.139}}, "dielectric_response": {"method": "Perturbation theory in r²SCAN+rVV10 by our DFT code, on one shifted k-point, with the ions' part from the harmonic modes at Γ. One soft mode can dominate that part in a cell.", "known_error": "These weren't checked against measurements, and defect levels in a quenched cell's gap can inflate them. In 99 chalcogenide cells the electronic constant was a median 6% above that of a method in VASP, and the static one 9%.", "electronic_dielectric_constant": 7.46, "static_dielectric_constant": 11.2, "mean_born_charges_e": {"Ge": 2.35, "Se": -1.41, "Si": 2.35, "Te": -0.43}}, "run_times": ["r²SCAN+rVV10 relaxation, perturbation theory with a field and Allen–Feldman sums in our DFT code (100 atoms): 1,317 s on 16 vCPUs (AMD EPYC)."]}